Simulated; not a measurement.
{"formula": "Rb3UNp3S8", "space_group": "R-3m", "property": "band gap", "method": {"name": "HSE06, without phonons or spin–orbit coupling", "program": "dft", "known_error": "We have no test on such magnets, and in our tests on four magnetic dioxides of actinides HSE06 missed the measured gap by 0.3 eV on average."}, "notes": ["HSE06 with spin–orbit coupling isn't set up here for magnets.", "Spin–orbit coupling, which is left out, splits a partly filled f shell, and may change this gap markedly.", "The remaining notes are on the crystal's structure and ground state.", "A partly filled 5f shell has several states in r²SCAN, and a calculation can end in one that is up to 0.1 eV per atom above the lowest, with another gap and another ranking of the magnetic orders.", "The ground state's moments on uranium and neptunium are the spins alone, without the orbital moments that spin–orbit coupling brings. The real moments on uranium and neptunium, and their order, may be quite different, or they may vanish.", "r²SCAN puts the filled 5f levels of uranium and neptunium too high and the empty ones too low, so the real gap may be much wider than r²SCAN's.", "r²SCAN+rVV10 can choose the wrong magnetic order, or give one to a crystal that really has none."], "caution": "Some of these results are doubtful; see the notes after them.", "structure": {"cell": {"a": 8.26, "c": 22.983}, "sites": [["Rb", "9d", 0.5, 0, 0.5], ["U", "3a", 0, 0, 0], ["Np", "9e", 0.5, 0, 0], ["S", "6c", 0, 0, 0.2683], ["S", "18h", 0.1629, 0.8371, 0.0631]], "relaxed_in": "r²SCAN+rVV10", "starting_structure": "a calculated one from the Alexandria database"}, "values": {"band_gap_eV": 1.35, "gap_type": "direct", "valence_top_at": "Γ", "conduction_bottom_at": "Γ", "least_direct_gap_eV": 1.35, "band_gap_with_spin_orbit_eV": null}, "ground_state": {"method": "r²SCAN+rVV10", "program": "dft", "energy_above_hull_meV_per_atom": 14, "band_gap_eV": 0.13, "band_gap_with_spin_orbit_eV": 0.0, "magnetic_order": "ferromagnetic", "kind_of_order_is_decided_in_this_method": false}, "notes_on_the_results": {"notes": ["Both edges belong to the majority spin.", "HSE06's state is the lower of two that were found with the d or f orbitals filled differently, by 42 meV per atom.", "The remaining notes are on the crystal's structure and ground state.", "The magnetic order is undecided, since the lowest states are too close to rank with confidence.", "The magnetic order is in doubt, since the runs that ranked the orders may have filled the orbitals differently."]}, "run_times": {"this_property": ["HSE06 single point with band energies, 2 runs (15 atoms, 16 k-points, bands at 4 k-points, spin-polarised): 5.9 to 28 min each on 16 vCPUs.", "PBEsol+U single point, 6 runs (15 atoms, 9 k-points, spin-polarised): 55 s to 5.7 min each on 4 vCPUs, summing to 20 min.", "PBEsol+U search for the lowest filling of the orbitals (15 atoms, 9 k-points, spin-polarised, light settings): 3.4 min on 4 vCPUs (AMD EPYC).", "Together these used 11 vCPU-hours."]}}